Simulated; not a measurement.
{"formula": "Rb3IO4", "space_group": "Imm2", "property": "Bader charges", "method": {"name": "r²SCAN, with Bader's analysis of the density", "program": "our DFT code", "known_error": "In our tests on over 100 crystals, our DFT code's and VASP's mean charges of an element differed by 0.01 e in the median, and by about 0.3 e at most, in perchlorates, where our DFT code's match a calculation with all the electrons."}, "notes": ["Sites are numbered by element in the order of the structure's list, and are given only where an element's atoms differ by 0.05 e or more.", "A Bader charge is not an oxidation state: in a salt it's usually smaller, and in an alloy it also counts how the atoms share the space.", "Our own script averages the atoms' charges, and gives any maximum of the density on a bond between two like atoms of a non-metal or metalloid to those atoms.", "The values leave out spin–orbit coupling.", "The remaining notes are on the crystal's structure and ground state.", "The gap in r²SCAN is typically 20 to 30% too narrow, by our tests."], "structure": {"cell": {"a": 6.269, "b": 9.445, "c": 5.885}, "sites": [["Rb", "2a", 0, 0, 0], ["Rb", "4d", 0, 0.2451, 0.478], ["I", "2b", 0, 0.5, 0.9684], ["O", "4c", 0.268, 0, 0.659], ["O", "4d", 0, 0.2942, 0.9629]], "relaxed_in": "r²SCAN", "starting_structure": "a calculated one from the Alexandria database"}, "values": {"mean_charges_e": {"Rb": 0.85, "I": 2.48, "O": -1.26}, "charges_of_unlike_sites_e": {"O1": -1.22, "O2": -1.3}, "mean_basin_volumes_Å3": {"Rb": 27.0, "I": 21.4, "O": 18.0}}, "ground_state": {"method": "r²SCAN", "program": "our DFT code", "energy_above_hull_meV_per_atom": 77, "magnetic_order": "none"}, "run_times": {"this_property": ["Our DFT code, r²SCAN single point with Bader charges (8 atoms, 240 k-points): 19 s on 4 vCPUs (Intel Xeon)."]}}